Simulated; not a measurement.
{"formula": "La2MgPt3Si4", "space_group": "P-4m2", "property": "plasma frequency and Fermi velocity", "method": {"name": "r²SCAN", "program": "The DFT code and BoltzTraP2 26.3.1", "known_error": "In our tests on 28 metals, its plasma frequencies missed the measured ones by 13% in the median and were mostly too high, most of all in the magnets Fe and FeSn, at 1.7 and 2.6 times the measured."}, "notes": ["BoltzTraP2 interpolated the bands from 276 irreducible k-points. The sums over the Fermi surface are at 300 K, without spin–orbit coupling. The plasma frequency is Drude's, unscreened. All electrons are taken to have one mean free path λ, which isn't calculated. Correlations that make electrons heavier are left out."], "structure": {"cell": {"a": 4.277, "c": 10.295}, "sites": [["La", "2g", 0, 0.5, 0.2592], ["Mg", "1a", 0, 0, 0], ["Pt", "1b", 0.5, 0.5, 0], ["Pt", "2g", 0, 0.5, 0.6145], ["Si", "1c", 0.5, 0.5, 0.5], ["Si", "1d", 0, 0, 0.5], ["Si", "2g", 0, 0.5, 0.8544]], "relaxed_in": "r²SCAN", "starting_structure": "a calculated one from the Alexandria database"}, "values": {"plasma_frequency_eV": 4.52, "rms_fermi_velocity_1e5_m_per_s": 6.77, "resistivity_times_mean_free_path_1e-16_ohm_m2": 16.8, "lowest_plasma_frequency_eV": 2.72, "highest_plasma_frequency_eV": 5.19, "resistivity_times_mean_free_path_along_best_axis_1e-16_ohm_m2": 12.8, "resistivity_times_mean_free_path_along_worst_axis_1e-16_ohm_m2": 43.8}, "ground_state": {"method": "r²SCAN", "program": "dft", "energy_above_hull_meV_per_atom": 1, "magnetic_order": "none"}, "notes_on_the_results": {"notes": ["The plasma frequency is 5.19 eV in the ab plane and 2.72 along c, with a root mean square of 4.52. On their own k-mesh, these sums have 0.32 states per eV and atom at the Fermi level.", "The resistivity times λ is 12.8 × 10⁻¹⁶ Ω m² in the ab plane and 43.8 along c, with a harmonic mean of 16.8."]}, "run_times": {"this_property": ["r²SCAN single point with band energies (10 atoms, 256 k-points, bands at 50 k-points): 26 s on 4 vCPUs (AMD EPYC).", "r²SCAN single point with band energies, 4 runs (10 atoms, 256 k-points): from 16 s (bands at 126 k-points) to 25 s (bands at 320 k-points) on 16 vCPUs (AMD EPYC), summing to 81 s.", "BoltzTraP2, band interpolation and Boltzmann transport, 3 runs (10 atoms, 5 bands): from 5 s (50 irreducible k-points) to 6 s (126 irreducible k-points) on 4 vCPUs (AMD EPYC), summing to 16 s.", "Together these used 24 vCPU-minutes."]}}